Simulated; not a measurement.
{"formula": "Na6Br5Cl", "space_group": "C2/m", "property": "relaxed structure and formation energy", "method": {"name": "r²SCAN+rVV10", "program": "dft"}, "notes": ["A learned potential took the relaxation's first steps, and DFT finished it. No distortion of lower symmetry was looked for, except any that an order of spins or orbitals brings, so the crystal may be unstable against one.", "The hull is built from a list of measured and predicted phases of these elements, in the same method. Most of those were relaxed by a learned potential and then loosely by DFT, which in a few left the potential's cell as it was.", "A label such as Na1 counts that element's sites, in the structure's order.", "The formation energy is relative to bcc Na, solid Br₂ and Cl₂ molecules.", "Our list of phases has no other structure of this formula, so none was compared.", "The gap of a halide in r²SCAN+rVV10 is typically 25 to 35% too narrow, by our tests."], "structure": {"cell": {"a": 7.16, "b": 12.399, "c": 7.158, "beta": 109.49}, "sites": [["Na", "4i", 0.2578, 0, 0.7448], ["Na", "8j", 0.2438, 0.338, 0.7455], ["Br", "2a", 0, 0, 0], ["Br", "4g", 0, 0.3324, 0], ["Br", "4h", 0, 0.1667, 0.5], ["Cl", "2d", 0, 0.5, 0.5]], "relaxed_in": "r²SCAN+rVV10", "before_relaxation": {"source": "a calculated one from the Alexandria database", "space_group": "C2/m", "cell": {"a": 7.305, "b": 12.664, "c": 7.324, "beta": 109.41}, "sites": [["Na", "4i", 0.2567, 0, 0.7444], ["Na", "8j", 0.2439, 0.3377, 0.7447], ["Br", "2a", 0, 0, 0], ["Br", "4g", 0, 0.3329, 0], ["Br", "4h", 0, 0.1667, 0.5], ["Cl", "2d", 0, 0.5, 0.5]]}}, "values": {"formation_energy_eV_per_atom": -1.854, "energy_above_hull_meV_per_atom": 4, "cohesive_energy_eV_per_atom": 3.15, "band_gap_eV": 5.05, "gap_is_direct": true, "least_direct_gap_eV": 5.05, "density_g_per_cm3": 3.18, "volume_Å3_per_atom": 24.96, "magnetic_order": "none", "dimensions_of_bonding": 3, "is_polar": false, "nearest_neighbours_Å": {"Na–Cl": 2.85, "Na–Br": 2.91}, "neighbours": {"Na1": "1 Cl at 2.85 Å and 5 Br (2 at 2.92, 2 at 2.93 and 1 at 3.00 Å) [NaClBr₅ octahedron]", "Na2": "1 Cl at 2.85 Å and 5 Br (2 at 2.91, 2 at 2.93 and 1 at 2.99 Å) [NaClBr₅ octahedron]", "Br1": "6 Na (4 at 2.91 and 2 at 3.00 Å)", "Br2": "6 Na (2 at 2.91, 2 at 2.92 and 2 at 2.99 Å)", "Br3": "6 Na at 2.93 Å", "Cl": "6 Na at 2.85 Å"}, "lowest_mixture_of_other_formulas": [{"formula": "NaBr", "space_group": "Fm-3m", "share_of_atoms": 0.833, "formation_energy_eV_per_atom": -1.8, "structure_is_from": "the Materials Project"}, {"formula": "NaCl", "space_group": "Fm-3m", "share_of_atoms": 0.167, "formation_energy_eV_per_atom": -2.147, "structure_is_from": "the Materials Project"}], "energy_above_that_mixture_meV_per_atom": 4}, "notes_on_the_results": {"notes": ["Through its 5 Br and 1 Cl, each Na shares edges with 12 Na, and corners with 6 Na (Na–Cl/Br–Na 177 to 180°).", "The relaxed crystal is itself among the listed phases, one from Alexandria.", "No moments survive from a start with parallel spins.", "The band gap is direct, at Γ."], "on_the_method": {"known_error": "On compounds with a large volume per atom in our tests, it missed measured formation enthalpies by 0.06 eV per atom and volumes by 1.7% on average. Its competing phases and elements may have used any of our builds. Put on one zero, their energies agreed within 0.13 meV per atom in nine of ten, but about one magnetic run in fifty ended in another state."}}, "run_times": {"relaxation_and_ground_state": ["The learned potential PET-MAD, first guess at the structure, which DFT may not use (12 atoms): 19 s on 4 vCPUs (AMD EPYC).", "r²SCAN+rVV10 single point (12 atoms, 36 k-points, spin-polarised): 22 s on 4 vCPUs (Intel Xeon).", "r²SCAN+rVV10 single point (12 atoms, 135 k-points): 9 s on 16 vCPUs (Intel Xeon).", "r²SCAN+rVV10 relaxation (12 atoms, 36 k-points, 4 steps): 16 s on 16 vCPUs (Intel Xeon).", "r²SCAN+rVV10 single point with band energies (12 atoms, 36 k-points, bands at 83 k-points): 9 s on 16 vCPUs (Intel Xeon).", "r²SCAN+rVV10 single point with band energies (12 atoms, 36 k-points, bands at 11 k-points): 12 s on 4 vCPUs (Intel Xeon).", "Together these used 13 vCPU-minutes."]}}